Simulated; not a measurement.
{"material": "amorphous SiO₂/largely crystalline HfO₂ with an oxide layer of 75% Dy and 25% Al", "family": "dipole layers between amorphous silica and largely crystalline hafnia", "design": {"dopant": "Dy", "codopant": "Al", "share": 25}, "added_cations_1e14_per_cm2": {"Al": 1.81, "Dy": 5.44}, "method": "Learned potentials made this structure. NEP89 quenched the two films, and PET-MAD relaxed them, and then, with every mass set to 25 u, melted the middle of the stack at 5000 K, held it at 3200 K for 4.5 ps, cooled it to 1400 K in 9 ps and then to 100 K, and relaxed it. r²SCAN in our DFT code at 500 eV (PAW, Γ point, dipole correction) then relaxed it for up to 12 steps, towards 0.12 eV/Å. Atoms tagged 0 stayed where the potentials put them, and those tagged 2 moved as one body. The undoped stacks' and crystalline oxides' values were calculated beforehand in our DFT code, with the same PAW files. A threshold shift is the vacuum step of a blank, which is the same stack with a layer of HfO₂, less this stack's. The learned potential is poor for open 4f shells, so it melted Y in place of Dy, and only the DFT relaxation tells the two apart. There Dy is trivalent, with its 4f electrons held in the core, so their levels are left out of the gap.", "check_against_measurements": "This method missed its check: for six elements, differences between mean shifts were 0.32 V off, where 0.25 was allowed and predicting no change gives 0.44. That supports a large change's direction, and not its size. The other quantities are unchecked. Measured with Al alone, in other stacks: +40 mV for each 10¹⁴/cm² (Suarez-Segovia et al., IEEE Electron Device Letters), and +0.12 V for 0.56 nm of its oxide (Zheng et al., IEEE Transactions on Electron Devices, 2022). Measured with Dy alone, in other stacks: about −0.25 V from a 1 nm cap, of which an unknown share reached the interface (Van Elshocht et al., Journal of Vacuum Science and Technology B 27, 209, 2009).", "limits": "There is no silicon channel, gate metal or fixed charge, and the layer was put at the interface by hand. The potentials have no explicit long-range electrostatics. PET-MAD's energies favour large dipoles more than r²SCAN's do, so it probably exaggerates differences between layers. The slab's free faces can set its gap. The melt's height is fixed by an assumed volume for each oxide, which the added thickness mostly repeats.", "note": "This is one small glass. Its step scatters from glass to glass by 0.6 to 1.2 V, depending on the layer, so only the mean of many is a prediction. A state's shares are as our DFT code divides it among the atoms, and another division would give other shares.", "caution": "Some of these results are doubtful; see the notes after them.", "zero_of_the_shifts": "The blank only adds HfO₂ to HfO₂, which should shift nothing, yet its vacuum step lies 0.26 ± 0.05 V from that of the stack with no layer, for an unknown cause. So the zero of these shifts is unsure by about that much, and those from the blank were mostly more negative than the measured ones.", "threshold_shift_of_all_cells_V": {"mean": -0.287, "standard_error": 0.082, "cells": 128, "mean_from_the_stack_with_no_layer": -0.023}, "r2SCAN": {"vacuum_step_hafnia_less_silica_eV": 0.084, "slab_gap_eV": 3.723, "highest_filled_state_shares": {"O": 0.94, "Si": 0.0, "Hf": 0.06, "Dy": 0.0, "Al": 0.0}, "lowest_empty_state_shares": {"O": 0.61, "Si": 0.12, "Hf": 0.03, "Dy": 0.24, "Al": 0.01}, "threshold_shift_V": -1.577, "largest_force_left_eV_per_angstrom": 0.11, "dopants": {"Al": {"effective_coordination_number": 3.99, "oxygen_bond_angstrom": 1.772, "share_of_its_oxygens_on_Si": 0.29, "share_of_its_oxygens_on_Hf": 0.57}, "Dy": {"effective_coordination_number": 4.86, "oxygen_bond_angstrom": 2.245, "share_of_its_oxygens_on_Si": 0.31, "share_of_its_oxygens_on_Hf": 0.65}}, "Si_O_Si_bridges": 43, "oxygens_on_one_Si": 9, "O_O_bonds": 0}, "HSE06_on_that_structure": {"vacuum_step_hafnia_less_silica_eV": -0.001, "slab_gap_eV": 4.751}, "structure_from_the_learned_potentials": {"cell_angstrom": [10.5, 10.5, 29.0], "elements": "O Si Si O O Si Si O O Si O O Si O O O O O Si O O O O O O O O O Si O O Si O O O Si Si O O O Si O O O Si O O Si O O Si Si Si O Si O O O O Si O O Si Si Si O Si Si O O O O Hf Hf O Hf Hf O O O Hf Hf O O O O O O O O O O Hf O O O Hf Hf Hf O O O O O O Hf O Hf O O O O O O O O O Hf Hf Hf O O O Hf O O O Hf O O Hf Hf Hf O O Hf O O Hf O O Hf O Hf Dy O Dy O O O Al O Dy O O O Al Dy Dy Dy O O O O", "tags": "10001011111010010011000010101010111011110000100001011100011010100010011012111211221212221212222112122111222112121122222121111112121121222211112211111111111111111111", "positions_angstrom": [[10.016, 0.009, 9.968], [2.773, 7.508, 6.104], [5.548, 6.995, 6.908], [3.584, 1.217, 7.849], [3.088, 9.308, 11.278], [3.217, 6.475, 8.614], [0.314, 4.417, 10.27], [3.306, 1.186, 10.473], [6.351, 8.1, 10.699], [8.174, 9.508, 13.907], [8.223, 2.298, 9.642], [2.497, 7.604, 7.703], [3.882, 0.098, 11.808], [8.548, 8.969, 5.946], [0.393, 4.509, 6.682], [0.712, 3.557, 14.49], [6.854, 7.806, 7.42], [10.115, 5.268, 9.045], [4.431, 0.945, 9.156], [6.207, 4.642, 10.423], [9.142, 8.653, 8.516], [6.147, 5.694, 6.146], [2.276, 0.732, 5.716], [8.913, 0.657, 7.483], [1.213, 3.083, 9.833], [10.33, 0.14, 5.338], [3.49, 0.45, 13.29], [8.212, 4.478, 7.389], [9.726, 0.018, 11.57], [4.796, 1.503, 5.566], [9.529, 4.022, 11.16], [2.027, 4.667, 6.636], [3.196, 6.706, 10.199], [9.603, 1.59, 11.923], [4.903, 9.917, 9.2], [0.05, 9.358, 8.936], [5.32, 3.656, 9.569], [5.472, 10.431, 11.586], [5.723, 1.483, 16.549], [1.674, 7.458, 12.299], [6.69, 4.342, 6.847], [7.545, 0.778, 5.222], [4.416, 7.71, 5.951], [2.776, 3.269, 6.226], [6.142, 9.612, 10.286], [5.593, 3.934, 7.989], [2.401, 5.958, 5.668], [9.656, 5.201, 7.498], [9.346, 6.672, 6.887], [8.516, 9.692, 12.258], [8.824, 0.057, 5.951], [2.59, 2.803, 10.683], [1.567, 8.813, 11.439], [0.947, 8.472, 9.97], [1.202, 10.078, 6.044], [2.55, 5.073, 8.124], [4.798, 6.534, 8.268], [1.398, 5.196, 11.206], [3.757, 3.762, 10.092], [6.364, 1.635, 5.979], [5.505, 2.034, 9.691], [6.475, 1.238, 7.562], [8.569, 2.714, 11.244], [3.366, 1.736, 6.333], [7.773, 1.135, 8.545], [0.888, 9.844, 7.634], [2.56, 6.249, 11.637], [8.456, 7.984, 7.212], [6.737, 3.186, 5.734], [2.336, 2.744, 12.228], [7.364, 10.412, 9.589], [1.851, 8.677, 5.45], [4.634, 3.264, 19.676], [4.527, 2.307, 23.352], [7.399, 2.949, 12.31], [5.72, 0.508, 18.539], [9.973, 3.854, 15.877], [2.776, 1.159, 23.776], [3.302, 4.869, 15.886], [10.009, 8.327, 18.746], [2.774, 10.224, 22.249], [6.279, 10.223, 22.247], [9.495, 2.418, 19.234], [4.527, 3.56, 21.77], [4.103, 1.459, 19.232], [6.279, 8.85, 23.717], [9.777, 8.849, 23.728], [8.038, 8.812, 21.765], [3.814, 8.163, 15.504], [2.775, 6.411, 23.777], [0.549, 4.371, 17.764], [4.527, 0.835, 21.961], [9.774, 4.969, 22.253], [8.026, 6.088, 21.957], [6.278, 1.158, 23.775], [9.83, 4.854, 20.111], [8.144, 9.136, 19.478], [4.526, 7.558, 23.349], [4.354, 2.98, 16.175], [1.019, 8.812, 21.765], [8.029, 3.562, 21.768], [2.754, 4.412, 19.85], [6.194, 4.841, 20.078], [2.701, 8.914, 19.553], [1.026, 0.839, 21.96], [2.773, 4.971, 22.255], [4.525, 6.085, 21.962], [0.898, 9.65, 19.354], [7.689, 10.338, 17.899], [6.278, 3.6, 23.723], [10.372, 1.824, 16.433], [8.029, 0.838, 21.957], [2.981, 1.433, 15.573], [7.007, 5.496, 13.627], [1.026, 3.56, 21.773], [2.772, 8.851, 23.717], [6.276, 6.41, 23.776], [8.029, 2.305, 23.35], [6.276, 4.972, 22.252], [6.267, 5.927, 18.162], [4.528, 8.81, 21.765], [4.948, 4.13, 17.834], [4.276, 6.625, 18.098], [1.635, 1.319, 17.19], [9.337, 10.32, 14.688], [6.368, 9.967, 20.119], [6.499, 2.301, 19.37], [8.028, 7.558, 23.348], [7.959, 4.717, 18.014], [9.772, 3.597, 23.727], [3.162, 8.321, 17.673], [0.707, 3.281, 19.589], [1.023, 7.558, 23.35], [1.274, 1.272, 19.176], [9.773, 6.406, 23.777], [9.777, 10.22, 22.25], [9.776, 1.154, 23.778], [1.024, 6.086, 21.961], [2.731, 5.145, 17.814], [7.553, 7.3, 18.803], [1.662, 6.808, 17.675], [8.007, 3.582, 19.655], [2.776, 3.6, 23.728], [1.026, 2.305, 23.355], [9.778, 6.269, 18.149], [4.64, 9.704, 17.443], [4.532, 6.215, 14.877], [2.67, 3.009, 17.579], [8.218, 3.118, 15.102], [9.659, 10.275, 20.23], [7.006, 3.674, 13.883], [9.261, 5.802, 15.847], [6.024, 6.257, 11.685], [5.38, 3.592, 14.587], [8.008, 7.935, 14.182], [1.603, 9.812, 17.366], [7.817, 6.423, 15.009], [4.686, 10.204, 15.242], [1.447, 1.699, 13.79], [8.135, 0.992, 16.057], [3.887, 6.01, 12.57], [6.808, 10.251, 14.497], [0.686, 9.99, 12.194], [6.418, 6.342, 16.137]]}, "structure_after_r2SCAN": {"cell_angstrom": [10.5, 10.5, 29.0], "elements": "O Si Si O O Si Si O O Si O O Si O O O O O Si O O O O O O O O O Si O O Si O O O Si Si O O O Si O O O Si O O Si O O Si Si Si O Si O O O O Si O O Si Si Si O Si Si O O O O Hf Hf O Hf Hf O O O Hf Hf O O O O O O O O O O Hf O O O Hf Hf Hf O O O O O O Hf O Hf O O O O O O O O O Hf Hf Hf O O O Hf O O O Hf O O Hf Hf Hf O O Hf O O Hf O O Hf O Hf Dy O Dy O O O Al O Dy O O O Al Dy Dy Dy O O O O", "tags": "10001011111010010011000010101010111011110000100001011100011010100010011012111211221212221212222112122111222112121122222121111112121121222211112211111111111111111111", "positions_angstrom": [[10.051, 0.047, 9.926], [2.773, 7.508, 6.104], [5.548, 6.995, 6.908], [3.584, 1.217, 7.849], [2.983, 9.297, 11.101], [3.217, 6.475, 8.614], [0.297, 4.393, 10.26], [3.305, 1.196, 10.397], [6.353, 8.078, 10.552], [7.878, 9.352, 13.635], [8.281, 2.297, 9.579], [2.497, 7.604, 7.703], [3.792, 0.063, 11.666], [8.548, 8.969, 5.946], [0.393, 4.509, 6.682], [0.311, 3.604, 14.041], [6.854, 7.806, 7.42], [10.115, 5.268, 9.045], [4.474, 0.968, 9.124], [6.204, 4.674, 10.416], [9.142, 8.653, 8.516], [6.147, 5.694, 6.146], [2.276, 0.732, 5.716], [8.913, 0.657, 7.483], [1.205, 3.083, 9.781], [10.33, 0.14, 5.338], [3.315, 0.408, 13.109], [8.212, 4.478, 7.389], [9.669, -0.028, 11.507], [4.796, 1.503, 5.566], [9.517, 3.972, 11.143], [2.027, 4.667, 6.636], [3.153, 6.71, 10.183], [9.603, 1.542, 11.915], [4.929, 9.935, 9.104], [0.05, 9.358, 8.936], [5.328, 3.673, 9.578], [5.385, 10.361, 11.502], [5.429, 1.432, 16.198], [1.655, 7.444, 12.292], [6.69, 4.342, 6.847], [7.545, 0.778, 5.222], [4.416, 7.71, 5.951], [2.776, 3.269, 6.226], [6.13, 9.594, 10.215], [5.593, 3.934, 7.989], [2.401, 5.958, 5.668], [9.656, 5.201, 7.498], [9.346, 6.672, 6.887], [8.383, 9.67, 12.05], [8.824, 0.057, 5.951], [2.581, 2.807, 10.64], [1.498, 8.775, 11.416], [0.848, 8.399, 9.969], [1.202, 10.078, 6.044], [2.55, 5.073, 8.124], [4.798, 6.534, 8.268], [1.361, 5.192, 11.188], [3.755, 3.76, 10.056], [6.364, 1.635, 5.979], [5.534, 2.05, 9.691], [6.475, 1.238, 7.562], [8.565, 2.664, 11.19], [3.366, 1.736, 6.333], [7.773, 1.135, 8.545], [0.888, 9.844, 7.634], [2.524, 6.238, 11.609], [8.456, 7.984, 7.212], [6.737, 3.186, 5.734], [2.296, 2.75, 12.17], [7.365, 10.431, 9.581], [1.851, 8.677, 5.45], [4.168, 3.24, 19.241], [4.088, 2.332, 22.912], [7.306, 2.751, 12.144], [5.351, 0.502, 18.158], [9.686, 3.808, 15.523], [2.337, 1.184, 23.336], [2.902, 4.756, 15.472], [9.621, 8.259, 18.459], [2.334, 10.25, 21.808], [5.84, 10.248, 21.807], [9.062, 2.456, 18.613], [4.087, 3.585, 21.33], [3.673, 1.414, 18.779], [5.84, 8.876, 23.277], [9.338, 8.874, 23.288], [7.598, 8.837, 21.325], [3.361, 8.26, 15.161], [2.335, 6.436, 23.337], [0.198, 4.349, 17.348], [4.088, 0.861, 21.521], [9.335, 4.995, 21.813], [7.587, 6.113, 21.517], [5.838, 1.183, 23.335], [9.394, 4.818, 19.671], [7.734, 9.09, 19.124], [4.087, 7.583, 22.909], [4.071, 2.962, 15.796], [0.579, 8.837, 21.325], [7.59, 3.587, 21.328], [2.332, 4.454, 19.442], [5.761, 4.856, 19.641], [2.292, 8.844, 19.184], [0.586, 0.864, 21.52], [2.334, 4.996, 21.815], [4.086, 6.11, 21.522], [0.475, 9.598, 19.033], [7.3, 10.267, 17.529], [5.839, 3.625, 23.283], [10.283, 1.749, 15.91], [7.589, 0.864, 21.517], [2.726, 1.414, 15.292], [6.993, 5.256, 13.369], [0.586, 3.586, 21.333], [2.333, 8.876, 23.277], [5.837, 6.435, 23.336], [7.589, 2.331, 22.91], [5.837, 4.997, 21.812], [5.902, 5.909, 17.782], [4.088, 8.835, 21.325], [4.611, 4.112, 17.425], [3.891, 6.584, 17.424], [1.422, 1.254, 16.908], [9.052, 9.952, 14.557], [5.951, 9.937, 19.714], [6.054, 2.288, 19.027], [7.589, 7.583, 22.908], [7.54, 4.714, 17.594], [9.333, 3.623, 23.286], [2.718, 8.325, 17.292], [0.284, 3.258, 19.168], [0.584, 7.584, 22.909], [0.856, 1.268, 18.837], [9.334, 6.431, 23.337], [9.337, 10.245, 21.81], [9.337, 1.18, 23.338], [0.585, 6.112, 21.521], [2.32, 5.121, 17.388], [7.168, 7.276, 18.407], [1.237, 6.782, 17.28], [7.58, 3.56, 19.223], [2.337, 3.626, 23.288], [0.586, 2.33, 22.915], [9.398, 6.238, 17.768], [4.225, 9.689, 17.127], [4.129, 6.322, 14.786], [2.342, 3.006, 17.301], [7.94, 2.962, 14.912], [9.22, 10.313, 19.789], [6.79, 3.512, 13.655], [8.989, 5.778, 15.52], [6.033, 6.311, 11.687], [5.137, 3.465, 14.237], [7.518, 7.764, 13.641], [1.186, 9.762, 17.04], [7.546, 6.322, 14.676], [4.425, 10.205, 14.964], [1.151, 1.712, 13.6], [7.916, 0.85, 15.766], [3.861, 6.017, 12.512], [6.563, 10.163, 14.212], [0.586, 9.92, 12.181], [6.124, 6.359, 15.748]]}, "notes_on_the_results": {"known_limit": "Where our DFT code holds a lanthanide's 4f shell in the core, it uses pslibrary's PAW files with an added f projector. That projector was set by agreement with VASP, so a repeat in VASP isn't wholly independent. "}, "run_times": ["melt and quench of 2 cells with the learned potential PET-MAD, 64 runs (164 atoms): 2,226 to 5,604 s each on 4 vCPUs (AMD EPYC, Intel Xeon).", "r²SCAN relaxation in our DFT code, 128 runs (164 atoms): 126 to 999 s each on 16 vCPUs (AMD EPYC, Intel Xeon).", "HSE06 single point in our DFT code, 4 runs (164 atoms): 630 to 1,630 s each on 16 vCPUs (AMD EPYC, Intel Xeon)."]}